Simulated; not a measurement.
{"formula": "Fe2CrO5", "space_group": "Cmcm", "property": "electric field gradients and quadrupole couplings", "method": {"name": "r²SCAN+U (U = 2.5 eV on Fe and 1 eV on Cr)", "program": "dft", "known_error": "In our tests on 74 crystals, none a known magnet or with a U, 83 quadrupole couplings lay typically 10% from the measured ones, but small ones can be far off, and in four salts with nearly degenerate d orbitals Fe's Mössbauer splittings were mostly 1.6 to 3 times too large."}, "notes": ["The gradients are for atoms at rest. Vzz is the tensor's principal value of largest size. A coupling is the size of eQVzz/h, for the isotope's tabulated quadrupole moment Q (Stone, IAEA, INDC(NDS)-0833, 2021). A site's number counts its element's sites in the structure's order.", "The remaining notes are on the crystal's structure and ground state.", "In our tests on oxides, the gap in r²SCAN with a U missed measured ones by 0.5 eV on average, and was about as often too wide as too narrow.", "r²SCAN+U can choose the wrong magnetic order, or give one to a crystal that really has none."], "caution": "The crystal's structure or ground state is in some doubt; see the notes after the results.", "values": {"sites": {"Fe": {"Vzz_1e21_V_per_m2": -5.54, "asymmetry": 0.66}, "Cr": {"Vzz_1e21_V_per_m2": -9.73, "asymmetry": 0.75, "isotope": "53Cr", "quadrupole_coupling_size_MHz": 35.3, "highest_NQR_line_MHz": 19.2}, "O1": {"Vzz_1e21_V_per_m2": 6.72, "asymmetry": 0.38, "Vzz_axis": "along a", "isotope": "17O", "quadrupole_coupling_size_MHz": 4.16, "highest_NQR_line_MHz": 1.21}, "O2": {"Vzz_1e21_V_per_m2": 3.75, "asymmetry": 0.02, "Vzz_axis": "towards a neighbouring Cr", "isotope": "17O", "quadrupole_coupling_size_MHz": 2.32, "highest_NQR_line_MHz": 0.697}, "O3": {"Vzz_1e21_V_per_m2": -2.37, "asymmetry": 0.71, "Vzz_axis": "at 77° to its shortest bond (to Fe)", "isotope": "17O", "quadrupole_coupling_size_MHz": 1.47, "highest_NQR_line_MHz": 0.407}}}, "structure": {"cell": {"a": 3.676, "b": 9.855, "c": 9.818}, "sites": [["Fe", "8f", 0, 0.1394, 0.0647], ["Cr", "4c", 0, 0.8213, 0.25], ["O", "4c", 0, 0.257, 0.25], ["O", "8f", 0, 0.0499, 0.6188], ["O", "8f", 0, 0.3049, 0.5838]], "relaxed_in": "r²SCAN+U (U = 2.5 eV on Fe and 1 eV on Cr)", "starting_structure": "a calculated one from the Alexandria database"}, "ground_state": {"method": "r²SCAN+U", "program": "dft", "energy_above_hull_meV_per_atom": 82, "magnetic_order": "antiferromagnetic"}, "notes_on_the_results": {"notes": ["By Löwdin's projections, O1's p orbital along the axis of Vzz holds 1.55 electrons, and the two across it 1.75 each on average; O2's p orbital along the axis of Vzz holds 1.61 electrons, and the two across it 1.73 each on average; O3's p orbital along the axis of Vzz holds 1.77 electrons, and the two across it 1.70 each on average. These counts move charge from anions to cations, so they compare only between sites with like neighbours, and to about 0.03 electron. In our tests such counts followed large changes of a gradient, but not always those of about 10%.", "The gradients are those of the magnetic state, whose order, uneven filling of the orbitals or slight distortion can give a site a gradient or an asymmetry that the structure's symmetry forbids. Where it makes a site's atoms differ, the largest is given. Vzz runs from +3.63 to +3.75 at O2, from −2.37 to −2.16 at O3 and from −5.54 to −5.37 at Fe. An NQR line leaves out the hyperfine field of that order, which would split it.", "The remaining notes are on the crystal's structure and ground state.", "Another structure of this formula, one from the Materials Project in space group C2/c, lies 22 meV per atom below the crystal.", "In its magnetic order, a distortion strains the crystal by up to 0.3% and shifts atoms by up to 0.01 Å, which is averaged out in the structure that is given.", "The electrons with a U may settle in several states, and this is the lowest that a search found in this cell."]}, "run_times": {"this_property": ["r²SCAN+U single point with electric field gradients (32 atoms, 120 k-points, spin-polarised): 63 s on 16 vCPUs (AMD EPYC).", "r²SCAN+U single point (32 atoms, 120 k-points, spin-polarised): 1.7 min on 16 vCPUs (AMD EPYC).", "Together these used 44 vCPU-minutes."]}}